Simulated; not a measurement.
{"material": "amorphous SiO₂/largely crystalline HfO₂ with an oxide layer of 75% Lu and 25% Ga", "family": "dipole layers between amorphous silica and largely crystalline hafnia", "design": {"dopant": "Ga", "codopant": "Lu", "share": 75}, "added_cations_1e14_per_cm2": {"Ga": 1.81, "Lu": 5.44}, "method": "Learned potentials made this structure. NEP89 quenched the two films, and PET-MAD relaxed them, and then, with every mass set to 25 u, melted the middle of the stack at 5000 K, held it at 3200 K for 4.5 ps, cooled it to 1400 K in 9 ps and then to 100 K, and relaxed it. r²SCAN at 500 eV (PAW, Γ point, dipole correction) then relaxed it for up to 12 steps, towards 0.12 eV/Å. Atoms tagged 0 stayed where the potentials put them, and those tagged 2 moved as one body. The undoped stacks' and crystalline oxides' values were calculated beforehand in the DFT code, with the same PAW files. A threshold shift is the vacuum step of a blank, which is the same stack with a layer of HfO₂, less this stack's.", "check_against_measurements": "This method missed its check: for six elements, differences between mean shifts were 0.32 V off, where 0.25 was allowed and predicting no change gives 0.44. That supports a large change's direction, and not its size. The other quantities are unchecked. No measured shift was compared for Ga. No measured shift was compared for Lu.", "limits": "There is no silicon channel, gate metal or fixed charge, and the layer was put at the interface by hand. The potentials have no explicit long-range electrostatics. PET-MAD's energies favour large dipoles more than r²SCAN's do, so it probably exaggerates differences between layers. The slab's free faces can set its gap. The melt's height is fixed by an assumed volume for each oxide, which the added thickness mostly repeats.", "note": "This is one small glass. Its step scatters from glass to glass by 0.6 to 1.2 V, depending on the layer, so only the mean of many is a prediction. A state's shares are as the DFT code divides it among the atoms, and another division would give other shares.", "zero_of_the_shifts": "The blank only adds HfO₂ to HfO₂, which should shift nothing, yet its vacuum step lies 0.26 ± 0.05 V from that of the stack with no layer, for an unknown cause. So the zero of these shifts is unsure by about that much, and those from the blank were mostly more negative than the measured ones. This layer's mean shift is negative from the blank and positive from the stack with no layer, so the calculation doesn't show which way it moves a threshold.", "threshold_shift_of_all_cells_V": {"mean": -0.138, "standard_error": 0.07, "cells": 128, "mean_from_the_stack_with_no_layer": 0.127}, "r2SCAN": {"vacuum_step_hafnia_less_silica_eV": 0.256, "slab_gap_eV": 3.942, "highest_filled_state_shares": {"Si": 0.0, "O": 0.94, "Hf": 0.04, "Ga": 0.0, "Lu": 0.01}, "lowest_empty_state_shares": {"Si": 0.04, "O": 0.55, "Hf": 0.1, "Ga": 0.26, "Lu": 0.05}, "threshold_shift_V": -0.653, "largest_force_left_eV_per_angstrom": 0.091, "dopants": {"Ga": {"effective_coordination_number": 4.36, "oxygen_bond_angstrom": 1.928, "share_of_its_oxygens_on_Si": 0.5, "share_of_its_oxygens_on_Hf": 0.5}, "Lu": {"effective_coordination_number": 5.67, "oxygen_bond_angstrom": 2.244, "share_of_its_oxygens_on_Si": 0.47, "share_of_its_oxygens_on_Hf": 0.72}}, "Si_O_Si_bridges": 40, "oxygens_on_one_Si": 16, "O_O_bonds": 0}, "structure_from_the_learned_potentials": {"cell_angstrom": [10.5, 10.5, 30.0], "elements": "Si O O Si Si Si Si O O Si Si O Si O O O O O O Si O O Si O O O O Si O Si O Si O O O O O O Si O O O Si O Si O Si Si O Si O Si Si O O Si O O O O O O O Si O Si O O O O O O O O O O Hf O O O O O O Hf Hf O Hf Hf Hf Hf O Hf O O Hf Hf Hf O O O O O O Hf Hf O O O O O O O Hf O O Hf O O O O O Hf O Hf O O O O O O O Hf O Hf O Hf Hf O O O Hf O Hf Hf Ga Lu Lu O O O O O Lu Ga Lu O Lu O O O Lu O O O", "tags": "11100111110010101000110110011010100010101011100001110010100110110111010111121121121111111211121121112122112111212211122121112212122112112111221111111111111111111111", "positions_angstrom": [[8.454, 0.577, 13.722], [3.268, 5.442, 10.473], [1.67, 10.427, 14.406], [3.596, 3.694, 6.75], [5.059, 10.08, 8.57], [6.003, 2.843, 11.721], [2.579, 5.944, 16.511], [7.568, 1.768, 14.459], [0.363, 8.077, 14.738], [0.989, 1.319, 14.096], [6.963, 6.134, 8.338], [6.933, 4.547, 8.628], [9.599, 9.798, 11.277], [4.485, 0.013, 5.36], [6.068, 3.741, 13.053], [4.47, 0.942, 7.874], [8.64, 0.376, 12.13], [0.477, 1.61, 8.017], [4.698, 9.013, 7.422], [1.615, 8.083, 7.209], [1.803, 6.657, 12.627], [0.008, 6.026, 9.436], [4.222, 6.594, 6.703], [9.303, 3.933, 9.868], [7.453, 2.987, 11.053], [10.227, 4.294, 7.36], [6.672, 10.283, 8.737], [4.617, 9.057, 11.44], [2.318, 4.162, 13.458], [5.058, 1.201, 6.357], [5.617, 1.368, 12.296], [3.952, 9.093, 5.959], [9.955, 10.481, 9.842], [4.401, 7.62, 5.422], [2.312, 8.982, 6.0], [0.42, 6.954, 7.137], [0.427, 9.402, 12.088], [8.428, 6.353, 7.635], [3.707, 3.934, 9.943], [5.656, 6.439, 7.446], [1.167, 1.916, 12.615], [4.059, 3.789, 8.298], [1.834, 3.316, 12.187], [2.86, 2.955, 10.999], [7.813, 3.464, 9.532], [4.502, 2.638, 5.906], [7.608, 0.792, 7.838], [0.862, 3.185, 7.834], [8.03, 2.126, 8.709], [7.336, 7.552, 11.136], [9.895, 1.101, 14.276], [0.225, 4.583, 10.124], [9.959, 5.845, 7.876], [2.048, 3.235, 6.734], [8.653, 8.481, 11.049], [10.395, 0.1, 8.271], [9.369, 3.993, 14.054], [1.39, 3.783, 9.261], [3.802, 5.15, 6.102], [4.463, 9.823, 10.031], [6.097, 8.489, 11.699], [8.996, 0.065, 7.409], [3.704, 1.912, 14.08], [3.262, 6.342, 11.869], [0.916, 9.347, 8.01], [4.682, 0.762, 13.504], [5.15, 3.493, 10.532], [6.882, 7.068, 9.649], [6.688, 1.162, 6.522], [0.635, 4.377, 11.662], [2.917, 7.122, 7.618], [7.576, 6.231, 12.032], [9.662, 9.788, 19.789], [1.43, 3.742, 20.094], [1.304, 2.318, 15.362], [6.892, 0.275, 24.64], [1.828, 8.646, 13.407], [6.674, 7.855, 16.018], [8.821, 6.052, 23.0], [3.477, 7.769, 20.994], [2.636, 5.039, 17.892], [10.086, 4.011, 22.259], [4.165, 2.692, 20.224], [8.964, 0.651, 18.436], [7.688, 4.976, 13.587], [3.987, 5.266, 19.945], [2.971, 0.371, 18.925], [5.877, 6.034, 19.853], [0.35, 2.389, 21.188], [5.419, 5.852, 23.51], [9.298, 7.562, 20.858], [5.808, 2.39, 21.558], [4.066, 5.71, 15.888], [3.732, 9.443, 23.468], [6.073, 10.204, 19.804], [10.477, 5.896, 21.544], [7.758, 7.63, 22.294], [6.758, 1.635, 19.713], [3.232, 8.381, 14.808], [4.762, 2.664, 16.345], [6.804, 4.853, 24.484], [4.39, 5.858, 12.865], [0.524, 7.553, 22.764], [5.652, 9.894, 23.45], [2.78, 7.248, 19.216], [6.832, 8.293, 20.387], [7.565, 2.718, 22.55], [7.393, 6.44, 18.426], [9.282, 4.015, 17.409], [6.269, 6.274, 21.771], [2.143, 2.515, 22.385], [1.256, 5.365, 15.83], [2.896, 0.587, 22.212], [6.217, 7.922, 23.62], [6.522, 5.008, 15.204], [8.543, 8.072, 19.006], [0.956, 6.534, 19.635], [6.537, 0.307, 21.832], [4.777, 4.139, 22.486], [4.139, 0.021, 20.638], [3.665, 6.583, 24.012], [3.022, 4.103, 21.494], [9.301, 4.948, 19.884], [8.685, 8.086, 15.425], [8.7, 9.309, 22.911], [10.044, 0.843, 22.355], [10.278, 0.504, 17.049], [9.056, 2.439, 24.589], [8.171, 9.664, 14.419], [1.992, 5.678, 21.977], [4.612, 1.329, 23.036], [7.987, 3.649, 19.033], [7.712, 1.883, 17.138], [8.334, 0.968, 23.47], [1.634, 0.898, 20.441], [10.332, 9.349, 21.723], [8.458, 4.094, 23.685], [9.423, 2.245, 19.627], [7.524, 9.705, 18.324], [6.628, 4.179, 20.422], [2.615, 7.711, 22.768], [1.61, 9.642, 22.516], [4.072, 3.648, 18.465], [6.008, 6.126, 16.79], [6.314, 1.67, 15.912], [1.145, 9.228, 16.555], [0.424, 5.601, 13.95], [2.905, 0.006, 16.701], [5.406, 0.211, 14.924], [2.348, 7.427, 17.082], [3.47, 7.924, 11.443], [4.784, 7.099, 18.241], [9.444, 2.66, 15.797], [3.023, 1.75, 16.044], [0.464, 4.776, 18.501], [8.846, 6.447, 14.418], [4.361, 4.284, 14.24], [4.039, 9.987, 12.684], [5.907, 4.453, 18.054], [2.048, 9.128, 18.825], [4.578, 9.101, 16.234], [9.59, 8.121, 17.24], [4.864, 10.227, 18.213], [2.75, 2.218, 17.912]]}, "structure_after_r2SCAN": {"cell_angstrom": [10.5, 10.5, 30.0], "elements": "Si O O Si Si Si Si O O Si Si O Si O O O O O O Si O O Si O O O O Si O Si O Si O O O O O O Si O O O Si O Si O Si Si O Si O Si Si O O Si O O O O O O O Si O Si O O O O O O O O O O Hf O O O O O O Hf Hf O Hf Hf Hf Hf O Hf O O Hf Hf Hf O O O O O O Hf Hf O O O O O O O Hf O O Hf O O O O O Hf O Hf O O O O O O O Hf O Hf O Hf Hf O O O Hf O Hf Hf Ga Lu Lu O O O O O Lu Ga Lu O Lu O O O Lu O O O", "tags": "11100111110010101000110110011010100010101011100001110010100110110111010111121121121111111211121121112122112111212211122121112212122112112111221111111111111111111111", "positions_angstrom": [[8.526, 0.526, 13.647], [3.38, 5.407, 10.434], [1.73, 10.343, 14.342], [3.596, 3.694, 6.75], [5.059, 10.08, 8.57], [6.075, 2.756, 11.691], [2.757, 5.951, 16.393], [7.648, 1.711, 14.384], [0.485, 7.98, 14.63], [1.07, 1.243, 14.018], [6.963, 6.134, 8.338], [6.933, 4.547, 8.628], [9.635, 9.745, 11.239], [4.485, 0.013, 5.36], [6.108, 3.667, 13.005], [4.47, 0.942, 7.874], [8.667, 0.327, 12.055], [0.477, 1.61, 8.017], [4.698, 9.013, 7.422], [1.615, 8.083, 7.209], [1.87, 6.586, 12.54], [0.032, 6.036, 9.431], [4.222, 6.594, 6.703], [9.306, 3.976, 9.835], [7.531, 2.985, 11.06], [10.227, 4.294, 7.36], [6.672, 10.283, 8.737], [4.67, 9.027, 11.421], [2.393, 4.103, 13.397], [5.058, 1.201, 6.357], [5.728, 1.273, 12.25], [3.952, 9.093, 5.959], [9.963, 10.469, 9.825], [4.401, 7.62, 5.422], [2.312, 8.982, 6.0], [0.42, 6.954, 7.137], [0.482, 9.361, 12.017], [8.428, 6.353, 7.635], [3.782, 3.889, 9.933], [5.656, 6.439, 7.446], [1.256, 1.842, 12.539], [4.059, 3.789, 8.298], [1.875, 3.268, 12.139], [2.896, 2.925, 10.942], [7.826, 3.47, 9.525], [4.502, 2.638, 5.906], [7.608, 0.792, 7.838], [0.862, 3.185, 7.834], [8.03, 2.126, 8.709], [7.366, 7.52, 11.11], [9.976, 1.046, 14.164], [0.239, 4.589, 10.114], [9.959, 5.845, 7.876], [2.048, 3.235, 6.734], [8.704, 8.416, 11.018], [10.395, 0.1, 8.271], [9.473, 3.932, 13.979], [1.39, 3.783, 9.261], [3.802, 5.15, 6.102], [4.467, 9.793, 10.018], [6.151, 8.477, 11.693], [8.996, 0.065, 7.409], [3.796, 1.857, 14.014], [3.345, 6.29, 11.834], [0.916, 9.347, 8.01], [4.778, 0.699, 13.467], [5.212, 3.348, 10.474], [6.866, 7.09, 9.623], [6.688, 1.162, 6.522], [0.664, 4.334, 11.643], [2.917, 7.122, 7.618], [7.588, 6.163, 11.945], [9.831, 9.743, 19.651], [1.65, 3.689, 19.95], [1.392, 2.247, 15.273], [7.1, 0.223, 24.492], [1.941, 8.592, 13.293], [6.823, 7.785, 15.899], [9.03, 5.999, 22.852], [3.717, 7.692, 20.852], [2.83, 5.06, 17.779], [10.294, 3.959, 22.111], [4.376, 2.639, 20.072], [9.097, 0.618, 18.348], [7.791, 4.885, 13.487], [4.173, 5.211, 19.81], [3.138, 0.317, 18.796], [6.046, 5.992, 19.734], [0.554, 2.34, 21.051], [5.627, 5.799, 23.362], [9.497, 7.512, 20.714], [6.017, 2.35, 21.417], [4.237, 5.69, 15.771], [3.94, 9.391, 23.32], [6.25, 10.15, 19.66], [10.681, 5.844, 21.404], [7.966, 7.577, 22.146], [6.994, 1.56, 19.576], [3.363, 8.319, 14.633], [4.872, 2.626, 16.256], [7.012, 4.801, 24.336], [4.471, 5.799, 12.82], [0.732, 7.5, 22.616], [5.86, 9.842, 23.302], [2.969, 7.186, 19.09], [7.018, 8.246, 20.249], [7.774, 2.666, 22.402], [7.569, 6.375, 18.308], [9.436, 4.011, 17.254], [6.496, 6.21, 21.629], [2.352, 2.462, 22.237], [1.42, 5.364, 15.751], [3.104, 0.534, 22.064], [6.425, 7.87, 23.472], [6.681, 4.913, 15.115], [8.715, 8.021, 18.876], [1.144, 6.476, 19.478], [6.745, 0.255, 21.685], [4.986, 4.086, 22.339], [4.333, -0.032, 20.483], [3.873, 6.531, 23.864], [3.226, 4.048, 21.364], [9.5, 4.906, 19.744], [8.798, 8.014, 15.3], [8.908, 9.257, 22.763], [10.252, 0.791, 22.207], [10.373, 0.465, 16.922], [9.264, 2.386, 24.441], [8.278, 9.609, 14.339], [2.2, 5.625, 21.83], [4.82, 1.277, 22.888], [8.173, 3.63, 18.9], [7.834, 1.861, 17.034], [8.542, 0.915, 23.323], [1.828, 0.85, 20.306], [10.539, 9.299, 21.579], [8.666, 4.042, 23.537], [9.629, 2.228, 19.484], [7.694, 9.648, 18.189], [6.818, 4.133, 20.282], [2.823, 7.658, 22.62], [1.818, 9.589, 22.368], [4.228, 3.603, 18.329], [6.181, 6.059, 16.68], [6.409, 1.61, 15.85], [1.226, 9.179, 16.438], [0.505, 5.574, 13.898], [3.012, -0.062, 16.593], [5.503, 0.146, 14.864], [2.577, 7.453, 16.935], [3.531, 7.885, 11.43], [4.956, 7.088, 18.094], [9.527, 2.59, 15.706], [3.114, 1.686, 15.95], [0.656, 4.699, 18.351], [8.931, 6.393, 14.256], [4.433, 4.211, 14.187], [4.078, 9.974, 12.63], [6.063, 4.401, 17.935], [2.228, 9.07, 18.733], [4.66, 8.961, 16.17], [9.737, 8.058, 17.099], [5.043, 10.223, 18.049], [2.868, 2.183, 17.795]]}, "run_times": ["melt and quench of 2 cells with the learned potential PET-MAD, 64 runs (164 atoms): 2,304 to 6,166 s each on 4 vCPUs (AMD EPYC, Intel Xeon).", "r²SCAN relaxation, 128 runs (164 atoms): 111 to 1,505 s each on 16 vCPUs (AMD EPYC, Intel Xeon).", "HSE06 single point, 4 runs (164 atoms): 470 to 1,416 s each on 16 vCPUs (AMD EPYC, Intel Xeon)."]}